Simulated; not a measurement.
{"material": "amorphous Hf₆₁La₂₃Si₁₆ oxide", "family": "amorphous high-κ oxides", "design": {"base": "Hf", "second": "Si", "second_percent": 16, "third": "La", "third_percent": 23, "fourth": null, "fourth_percent": 0, "nitrogen": 0}, "nominal_atomic_percent": {"Hf": 21.14, "La": 7.97, "O": 65.34, "Si": 5.55}, "method": "One cell of this glass, which learned potentials quenched from the melt and DFT then relaxed. One cell's values scatter about the glass's. Springs kept the hot anions from pairing. So fast a quench leaves more disorder than a real glass has, and the composition may really crystallise or unmix. VASP then calculated the cells in r²SCAN+rVV10 at one k-point, without spin. A cell counts as relaxed if no force is over 0.15 eV/Å. A learned potential proposes how the ions follow a strain or a field, and directions in which it slides are pinned. That can leave one cell's modulus a fifth too high. The moduli are Voigt's averages, an upper bound. Neighbours are counted within 1.32 times the cation's usual distance to its three nearest anions, and their means are over the cations. The mean bond length averages each kind of bond's median. The formation energy is from the elements' crystals and molecules, whose runs had their own cutoff and k-meshes, with no correction. The electrons' responses are plain r²SCAN's. The spectrum is of independent electrons on a finer mesh, with the empty bands raised by HSE06's shift. Tauc's line is fitted where α is 30,000 to 200,000 per cm, and no gap is given where it ends well below the cells' lowest transitions. The index is at 633 nm, from ε∞ in a finite field, with that spectrum's dispersion.", "check_against_measurements": {"summary": "Against measurements on dense films and bulk glasses of oxides and oxynitrides, this method's mean error, and its root-mean-square error in a change, were: density 1% low and 5% (45 cases); Young's modulus 18% low and 21% (29 cases); index 1% high and 3% (34 cases); dielectric constant κ 3% low and 37% (76 cases); Tauc gap 13% low and 23% (31 cases, and 1 with no value). Over amorphous materials of all sorts, they were 1% high and 2% for 50 bond lengths, and 1% high and 13% for 53 coordination numbers. No formation energy or thermal conductivity was compared.", "properties": {"density": {"bar": "met", "least_change_taken_as_resolved": "12%"}, "Young's modulus": {"bar": "missed, with an error in a change of 21% (23% among films), against a bar of 11% and 64% for predicting no change", "least_change_taken_as_resolved": "26%"}, "refractive index": {"bar": "missed, with an error in a change of 4.1% among films, against a bar of 3.5% and 19% for predicting no change", "least_change_taken_as_resolved": "7%"}, "dielectric constant κ": {"bar": "missed, with an error in a change of 37% (45% among films), against a bar of 15% and 90% for predicting no change", "least_change_taken_as_resolved": "57%"}, "Tauc gap": {"bar": "missed, with an error in a change of 23%, against a bar of 9% and 39% for predicting no change", "least_change_taken_as_resolved": "26%"}, "mean bond length": {"bar": "missed, with an error in a change of 2.7% among films, against a bar of 2% and 22% for predicting no change", "least_change_taken_as_resolved": "4%"}, "mean coordination number": {"bar": "missed, with an error in a change of 13% (15% among films), against a bar of 10% and 69% for predicting no change", "least_change_taken_as_resolved": "17%"}}}, "atoms_in_the_cell": {"Hf": 21, "La": 8, "O": 66, "Si": 6}, "density_g_per_cm3": 7.372, "youngs_modulus_gpa": 103.559, "mean_coordination": 5.971, "mean_bond_length_angstrom": 2.151, "formation_energy_ev_per_atom": -3.626, "static_dielectric_constant": 16.812, "refractive_index": 1.971, "tauc_gap_ev": 5.757, "bulk_modulus_gpa": 95.617, "shear_modulus_gpa": 39.242, "electronic_dielectric_constant": 3.785, "hse06_gap_between_levels_at_gamma_ev": 5.558, "failures": [], "structure_from_the_learned_potential": {"cubic_cell_side_angstrom": 11.144, "positions_angstrom": {"Hf": [[1.083, 6.565, 7.023], [8.41, 6.565, 7.128], [5.087, 9.948, 9.463], [6.107, 6.257, 9.838], [9.128, 0.938, 4.404], [5.076, 2.368, 9.828], [10.715, 9.735, 1.646], [4.058, 9.617, 6.071], [2.697, 1.235, 7.784], [6.787, 8.739, 4.361], [6.139, 4.04, 7.138], [9.928, 9.241, 5.331], [7.866, 1.348, 8.171], [4.072, 2.634, 1.919], [4.838, 10.546, 1.529], [6.384, 5.565, 2.019], [2.772, 4.579, 9.778], [3.555, 6.582, 3.983], [7.585, 8.701, 1.13], [8.356, 4.017, 10.182], [2.608, 4.291, 5.872]], "La": [[1.653, 0.763, 4.41], [10.403, 7.537, 10.033], [5.787, 1.403, 5.012], [10.539, 3.636, 6.9], [0.191, 2.228, 1.378], [7.73, 1.164, 1.067], [2.905, 7.656, 0.446], [9.899, 6.426, 3.053]], "O": [[1.851, 4.948, 7.973], [8.08, 4.789, 3.182], [3.093, 4.652, 4.012], [10.51, 0.764, 2.899], [10.108, 5.128, 10.46], [11.095, 9.926, 8.913], [2.083, 10.373, 7.357], [2.177, 2.275, 2.594], [6.338, 9.689, 2.605], [3.361, 2.93, 8.711], [6.002, 2.041, 7.706], [3.694, 0.567, 6.027], [1.521, 7.911, 8.612], [6.341, 10.18, 0.139], [9.207, 2.853, 0.444], [6.989, 3.522, 5.317], [1.944, 7.492, 3.117], [1.394, 6.016, 10.744], [4.268, 0.593, 9.053], [0.051, 4.872, 1.722], [6.385, 8.221, 9.111], [4.547, 6.309, 2.286], [8.743, 8.541, 7.785], [6.278, 7.215, 0.459], [1.373, 10.253, 2.57], [8.243, 1.179, 6.263], [7.123, 2.159, 10.092], [4.011, 6.197, 9.998], [10.363, 6.106, 7.72], [6.947, 4.843, 0.214], [7.091, 10.574, 8.633], [5.714, 4.291, 9.134], [10.719, 11.086, 5.448], [8.942, 5.15, 5.687], [0.7, 8.601, 0.446], [7.373, 7.324, 2.837], [9.632, 0.966, 9.081], [2.833, 6.443, 5.956], [0.62, 5.076, 5.637], [8.421, 3.455, 8.149], [4.454, 3.713, 6.235], [4.907, 7.936, 4.836], [1.142, 3.597, 10.735], [0.323, 8.541, 6.571], [9.499, 7.782, 1.248], [3.677, 9.111, 2.381], [3.906, 3.523, 0.045], [1.684, 2.457, 6.305], [8.069, 6.055, 9.222], [7.511, 1.434, 3.355], [2.479, 9.545, 4.739], [6.516, 5.998, 7.111], [5.865, 10.209, 5.514], [8.339, 10.163, 4.521], [1.097, 1.152, 8.996], [8.407, 7.743, 5.366], [5.537, 3.754, 2.536], [9.583, 2.996, 4.61], [5.048, 1.328, 0.58], [3.834, 9.696, 10.987], [11.023, 0.149, 0.079], [4.285, 9.077, 7.905], [4.428, 0.843, 2.993], [10.567, 8.689, 3.573], [8.552, 8.984, 10.329], [8.792, 10.305, 1.538]], "Si": [[2.288, 9.095, 3.205], [11.003, 0.299, 9.597], [0.331, 4.903, 0.144], [7.759, 9.106, 8.937], [1.044, 9.29, 7.882], [8.328, 4.065, 4.614]]}}, "structure_relaxed_by_dft": {"cubic_cell_side_angstrom": 11.108, "positions_angstrom": {"Hf": [[1.085, 6.546, 6.996], [8.397, 6.533, 7.107], [5.072, 9.916, 9.444], [6.076, 6.245, 9.794], [9.1, 0.924, 4.375], [5.057, 2.362, 9.805], [10.672, 9.718, 1.649], [4.051, 9.558, 6.059], [2.707, 1.233, 7.755], [6.773, 8.702, 4.359], [6.139, 4.033, 7.113], [9.888, 9.224, 5.346], [7.828, 1.342, 8.124], [4.049, 2.64, 1.923], [4.807, 10.506, 1.543], [6.372, 5.549, 2.015], [2.753, 4.561, 9.743], [3.54, 6.57, 3.955], [7.556, 8.667, 1.134], [8.303, 4.007, 10.127], [2.609, 4.282, 5.848]], "La": [[1.688, 0.752, 4.401], [10.363, 7.502, 10.0], [5.765, 1.4, 5.004], [10.529, 3.617, 6.894], [0.166, 2.231, 1.389], [7.693, 1.154, 1.058], [2.881, 7.636, 0.439], [9.904, 6.42, 3.08]], "O": [[1.837, 4.909, 7.932], [8.074, 4.768, 3.159], [3.089, 4.636, 3.981], [10.462, 0.713, 2.857], [10.062, 5.095, 10.403], [11.04, 9.906, 8.873], [2.093, 10.333, 7.341], [2.155, 2.27, 2.59], [6.301, 9.644, 2.606], [3.369, 2.933, 8.675], [5.967, 2.031, 7.666], [3.671, 0.554, 5.993], [1.516, 7.882, 8.611], [6.316, 10.149, 0.14], [9.164, 2.845, 0.427], [6.972, 3.519, 5.292], [1.903, 7.441, 3.09], [1.371, 5.992, 10.706], [4.265, 0.593, 9.024], [0.034, 4.845, 1.712], [6.372, 8.203, 9.083], [4.536, 6.297, 2.271], [8.73, 8.517, 7.753], [6.252, 7.191, 0.456], [1.376, 10.225, 2.557], [8.197, 1.167, 6.218], [7.1, 2.147, 10.033], [3.993, 6.177, 9.951], [10.338, 6.075, 7.708], [6.918, 4.825, 0.213], [7.074, 10.553, 8.61], [5.733, 4.272, 9.114], [10.689, 11.068, 5.435], [8.928, 5.138, 5.658], [0.708, 8.59, 0.443], [7.355, 7.297, 2.839], [9.62, 1.018, 8.999], [2.837, 6.423, 5.938], [0.61, 5.089, 5.593], [8.365, 3.464, 8.075], [4.448, 3.695, 6.205], [4.9, 7.9, 4.831], [1.129, 3.562, 10.689], [0.327, 8.51, 6.559], [9.479, 7.757, 1.255], [3.662, 9.056, 2.398], [3.886, 3.524, 0.053], [1.672, 2.45, 6.279], [8.048, 6.043, 9.193], [7.481, 1.437, 3.336], [2.462, 9.477, 4.737], [6.485, 5.999, 7.102], [5.856, 10.166, 5.519], [8.304, 10.127, 4.504], [1.12, 1.153, 8.974], [8.405, 7.708, 5.346], [5.521, 3.748, 2.547], [9.574, 2.973, 4.6], [5.032, 1.331, 0.59], [3.813, 9.678, 10.966], [10.951, 0.159, 0.069], [4.271, 9.022, 7.895], [4.387, 0.842, 3.003], [10.548, 8.677, 3.589], [8.53, 8.969, 10.303], [8.741, 10.268, 1.557]], "Si": [[2.255, 9.045, 3.198], [10.964, 0.317, 9.552], [0.315, 4.871, 0.133], [7.745, 9.086, 8.906], [1.046, 9.259, 7.873], [8.318, 4.045, 4.591]]}}, "run_times": ["melt and quench on the learned potential PET-MAD-S 1.6 (with VASP's single points, to correct its pressure), 6 runs (98 to 101 atoms): 7,805 to 11,531 s each on 4 vCPUs (AMD EPYC).", "r²SCAN+rVV10 relaxation in VASP, 6 runs (98 to 101 atoms): 400 to 1,112 s each on 16 vCPUs (AMD EPYC, Intel Xeon).", "r²SCAN response to a field in VASP, 4 runs (98 to 101 atoms): 1,724 to 3,874 s each on 16 vCPUs (AMD EPYC, Intel Xeon).", "r²SCAN+rVV10 force constants in VASP, 4 runs (98 to 101 atoms): 1,239 to 2,567 s each on 16 vCPUs (AMD EPYC, Intel Xeon).", "r²SCAN+rVV10 elastic constants in VASP, 6 runs (98 to 101 atoms): 1,109 to 2,862 s each on 16 vCPUs (AMD EPYC, Intel Xeon).", "HSE06 levels in VASP, 4 runs (98 to 101 atoms): 361 to 648 s each on 16 vCPUs (AMD EPYC).", "r²SCAN optical spectrum in VASP, 4 runs (98 to 101 atoms): 845 to 1,462 s each on 16 vCPUs (AMD EPYC, Intel Xeon)."]}